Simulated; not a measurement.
{"formula": "Ir2S3", "space_group": "Pbcn", "property": "point defect", "of": {"defect": "interstitial Li"}, "method": {"name": "HSE06 supercell at one k-point, with the atoms held where r²SCAN left them after a search in PBEsol, and corrected for its size", "program": "VASP 6.6.1, with our DFT code for the band gap and the permittivities, our DFT code for the step to the valence-band top, and pydefect 0.10.1 for the correction", "known_error": "This sort of defect wasn't checked systematically, but donors' levels deeper than 0.1 eV were 0.3 eV from measured ones on average, and anion vacancies' 0.5 eV. Any check of this hybrid's levels against measurement, here or in the notes, used r²SCAN's step from the supercell's highest filled level to the valence-band top. None was repeated with the hybrid's own step, which is used here. That step is calculated in our DFT code, and is taken to be the same in VASP."}, "notes": ["Charges from +1 to −1 were calculated, in a supercell of 80 atoms whose images lie 12.1 Å apart. There, at one mean-value k-point, away from Γ, VASP relaxed nine defect structures with PBEsol, and then, with r²SCAN, the best at each charge that the defect held. A relaxation stops, often at its first step in the second functional, once it is predicted to gain under 4 meV more in the first or 8 meV in the second, and that gain is counted. One that runs out of steps may have up to 50 meV left. The size correction (after Kumagai and Oba) uses a static permittivity of 16.7 to 18.4 by axis.", "Only its likeliest places were calculated, so a lower one may have been missed. Only the nearest neighbours are listed, so longer bonds may be left out."], "caution": "Some of these results are doubtful; see the notes after them.", "structure": {"cell": {"a": 8.502, "b": 6.027, "c": 6.167}, "sites": [["Ir", "8d", 0.1078, 0.2493, 0.0297], ["S", "4c", 0, 0.5452, 0.25], ["S", "8d", 0.1502, 0.1093, 0.391]], "relaxed_in": "r²SCAN", "starting_structure": "a calculated one from the Materials Project"}, "values": {"host_band_gap_eV": 1.78, "stable_charges": [1, 0], "further_charges_may_be_stable": true, "transition_levels": [{"charges": "+1/0", "above_valence_band_eV": null, "below_conduction_band_eV": null}]}, "ground_state": {"method": "r²SCAN", "program": "our DFT code", "energy_above_hull_meV_per_atom": 0, "magnetic_order": "none"}, "notes_on_the_results": {"notes": ["VASP then ran HSE06 on three of the defect's structures and on the perfect cell, with the atoms held. Those are the states that were stable in r²SCAN or might become so, and the hybrid hasn't tested any other charge. The valence-band top is the perfect cell's highest level, moved by HSE06's own step from its k-point to the true top, and the gap of 1.8 eV is HSE06's by our DFT code. These values leave out spin–orbit coupling, which narrows the ground state's gap by 0.04 eV. The step from the perfect cell's highest filled level to the valence-band top is 0.34 eV, by two HSE06 runs in our DFT code on r²SCAN's structures: the perfect supercell at its one k-point, and the crystal's own cell on a k-mesh. Having only one k-point shifts that level, usually downwards through the exact exchange, and counting the step from it cancels that error.", "A carrier is widely spread in the hybrid. In so small a cell its exchange with itself and the size correction then make its level too deep, so that isn't settled.", "A charge of −1 isn't counted, since its last carriers are probably the band's own, which only so small a cell holds near the defect.", "As the Fermi level rises through the gap, the defect's charge seems to go from +1 to 0, then −1. (+1/0) isn't settled, and came out 1.59 eV above the valence-band top and 0.19 eV below the conduction-band bottom. (0/−1) isn't settled, and came out 1.76 eV above the valence-band top and 0.01 eV below the conduction-band bottom.", "Counting from the valence-band top, the study from r²SCAN's energies, in the same gap, has (+1/0) shallow, about 0.053 eV from the conduction-band bottom by a hydrogen-like model.", "At a charge of +1, it has 4 S at 2.08 to 2.53 Å and 2 Ir at 2.29 to 2.41 Å. At a charge of 0, with one unpaired electron and 30% of the atoms' spin on two Ir, it has 4 S at 2.08 to 2.52 Å and 2 Ir at 2.30 to 2.41 Å. At a charge of −1, it has 4 S at 2.08 to 2.51 Å and 2 Ir at 2.30 to 2.41 Å.", "At a charge of 0 and −1 a carrier has a wide orbital, which in so small a cell gains up to 0.10 eV too much by exchange with itself, so it may be bound that much less.", "At a charge of −1 the defect has more electrons than its kind usually holds. The extra electrons may be trapped on the host's atoms beside it, and no run shows whether they would be lower if trapped far away.", "Another form of this crystal is 1 meV per atom lower, so this one may be unstable to a distortion that this supercell can't hold.", "The remaining notes are on the crystal's structure and ground state.", "At its size, the gap in r²SCAN is typically 20 to 40% too narrow, by our tests, and can be under half the real one."]}, "run_times": {"this_property": ["Our DFT code, r²SCAN single point (20 atoms, 36 k-points): 16 s on 4 vCPUs (AMD EPYC).", "Our DFT code, HSE06 single point with band energies (20 atoms, 64 k-points, bands at 3 k-points): 4.0 min on 16 vCPUs (AMD EPYC).", "Our DFT code, r²SCAN single point with band energies (20 atoms, 64 k-points, bands at 4 k-points): 18 s on 4 vCPUs (AMD EPYC).", "Our DFT code, r²SCAN DFPT Γ-point phonons, permittivity and Born charges with their ground state (20 atoms, 72 k-points, further k-points of its own for the field's response): 2.4 min on 16 vCPUs (AMD EPYC).", "pydefect, finite-size charge corrections, 12 runs: 2 to 3 s each on 4 vCPUs, summing to 29 s.", "Our DFT code, HSE06 single point of the perfect supercell for the step to the valence-band top (80 atoms, 1 k-point): 29 s on 16 vCPUs (Intel Xeon).", "Our DFT code, HSE06 single point with band edges for the step to the valence-band top (20 atoms, 48 k-points): 38 s on 16 vCPUs (Intel Xeon).", "Its runs, timed or not, include those on the perfect crystal, and the semilocal search for the defect's structures."]}}